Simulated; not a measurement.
{"formula": "Cu2Ga2Se3S", "space_group": "C2", "property": "point defect", "of": {"defect": "Se on S's site"}, "method": {"name": "r²SCAN supercell at one k-point, searched from several starting structures in PBEsol, corrected for its size, and set against HSE06's band edges", "program": "VASP 6.6.1, with our DFT code for the band edges and the permittivity, and pydefect 0.10.1 for the correction", "known_error": "This sort of defect wasn't checked systematically, but donors' levels deeper than 0.1 eV were 0.4 eV from measured ones on average, and anion vacancies' 0.6 eV; formation energies were 0.5 eV off for Schottky and Frenkel pairs, nearly all in halides, and a like calculation of neutral oxygen vacancies was 0.8 eV off."}, "notes": ["Charges from +2 to −2 were calculated, in a supercell of 48 atoms whose images lie 10.3 Å apart. There, at one mean-value k-point, away from Γ, VASP relaxed 13 defect structures with PBEsol, and then, with r²SCAN, the best at each charge that the defect held. A relaxation stops, often at its first step in the second functional, once it is predicted to gain under 4 meV more in the first or 8 meV in the second, and that gain is counted. One that runs out of steps may have up to 50 meV left. The size correction (after Kumagai and Oba) uses a static permittivity of 11.0 to 11.8 by axis.", "An electron that might trap itself beside it wasn't sought. Only the nearest neighbours are listed, so longer bonds may be left out.", "The remaining notes are on the crystal's structure and ground state.", "r²SCAN puts Cu's and Ag's filled d levels too high, so such a compound's gap is typically 0.6 to 1.1 eV too narrow, and can close."], "values": {"host_band_gap_eV": 1.54, "stable_charges": [0], "transition_levels": [], "formation_energy_with_fermi_level_at_valence_band_top_eV": {"0": -0.03}, "formation_energy_with_fermi_level_in_mid_gap_eV": -0.03, "growth_for_these_energies": {"favours_the_defect": "most", "chemical_potentials_from_elements_at_0_K_eV": {"Se": 0.0, "S": -0.28}, "in_equilibrium_with": ["solid CuGaSe₂ from the Materials Project"]}}, "structure": {"cell": {"a": 12.236, "b": 5.542, "c": 5.526, "beta": 116.53}, "sites": [["Cu", "4c", 0.1177, 0, 0.8518], ["Ga", "4c", 0.1232, 0.4804, 0.3787], ["Se", "2a", 0, 0.7396, 0], ["Se", "4c", 0.2502, 0.735, 0.7568], ["S", "2b", 0, 0.2409, 0.5]], "relaxed_in": "r²SCAN", "starting_structure": "a calculated one from the Open Quantum Materials Database"}, "ground_state": {"method": "r²SCAN", "program": "our DFT code", "energy_above_hull_meV_per_atom": 4, "magnetic_order": "none"}, "notes_on_the_results": {"notes": ["Aligned by the mean electrostatic potential, HSE06's valence-band top lies 0.61 eV below r²SCAN's, and its conduction-band bottom 0.20 eV above r²SCAN's, whose gap is 0.73 eV with the supercell's settings. Unless it is said below, a deep level stays put while those edges move, so its depth changes by that edge's shift.", "The defect is neutral at every Fermi level, with no level in the gap.", "At a charge of 0, it has 2 Cu at 2.39 Å and 2 Ga at 2.41 Å, where S had 2 Cu at 2.27 Å and 2 Ga at 2.32 Å.", "These energies put the crystal 4 meV per atom above its competing phases of other formulas, which is within the functional's error, so it is taken as level with them, which narrows the chemical potentials' range or fixes them.", "When neutral it costs about nothing, so it mixes freely with the host."]}, "run_times": {"this_property": ["Our DFT code, r²SCAN single point (8 atoms, 60 k-points): 14 s on 4 vCPUs (AMD EPYC).", "Our DFT code, HSE06 single point (8 atoms, 5×5×5 k-mesh): 1.7 min on 16 vCPUs (AMD EPYC).", "Our DFT code, r²SCAN single point with band energies (8 atoms, 135 k-points, bands at 4 k-points): 16 s on 4 vCPUs (AMD EPYC).", "Our DFT code, r²SCAN DFPT Γ-point phonons, permittivity and Born charges with their ground state (8 atoms, 245 k-points, further k-points of its own for the field's response): 2.4 min on 16 vCPUs (AMD EPYC).", "pydefect, finite-size charge corrections, 12 runs: 1 to 3 s each on 4 vCPUs (AMD EPYC), summing to 27 s.", "Its runs, timed or not, include those on the perfect crystal, and any on an element, but not those behind its hull of competing phases."]}}